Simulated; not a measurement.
{"formula": "Y3Fe5O12", "space_group": "Ia-3d", "property": "the gap and the moments in a hybrid functional", "method": {"name": "a hybrid functional, starting from the crystal as relaxed in r²SCAN+U (U = 2.5 eV on Fe)", "program": "dft", "settings": {"hybrid": "B3LYP"}, "run_in": "B3LYP", "as_run": ["The DFT code calculated the crystal as relaxed in r²SCAN+U, with no atom moved and in its magnetic order, in B3LYP, which has 20% exact exchange at every range, with parameters fitted to molecules."], "in_general": "Bands and any moments are made self-consistent in the hybrid from the ground state's magnetic order, with atoms held and without spin–orbit coupling. The less a crystal screens, the more exact exchange it needs. In our tests against 125 nonmagnetic solids' measured gaps, HSE06 was mostly nearer where PBE0 gave under 5 eV, which averaged 0.5 too wide. PBE0 was nearer above. Beyond 6.5 eV both fell short. The DFT code gives the levels and the moments, and our own scripts find the band edges among them."}, "notes": ["The DFT code calculated the crystal as relaxed in r²SCAN+U, with no atom moved and in its magnetic order, in B3LYP, which has 20% exact exchange at every range, with parameters fitted to molecules."], "structure": {"cell": {"a": 12.394}, "sites": [["Y", "24c", 0.125, 0, 0.25], ["Fe", "16a", 0, 0, 0], ["Fe", "24d", 0.375, 0, 0.25], ["O", "96h", 0.0268, 0.0568, 0.6507]], "relaxed_in": "r²SCAN+U (U = 2.5 eV on Fe)", "starting_structure": "a measured one from the Crystallography Open Database"}, "values": {"band_gap_by_B3LYP_in_eV": 3.28}, "notes_on_the_results": {"notes": ["Band gap (B3LYP): 3.28 eV, from the top of the valence bands at Γ in the majority spin to the bottom of the conduction bands at Γ in the other. The least direct gap within one spin is 3.41 eV, at Γ. r²SCAN+U's own gap is 2.24 eV, and its least direct gap within one spin is 2.35 eV.", "Moments in B3LYP: Fe1 3.95 (3.98 before), Fe2 3.68 (3.71 before) μB, with a net moment of 5.00 μB per formula unit."]}, "run_times": {"this_calculation": ["B3LYP single point (80 atoms, 2×2×2 k-mesh, spin-polarised): 5.2 min on 32 vCPUs (AMD EPYC)."]}}